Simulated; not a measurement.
{"formula": "Cs2RbInBi2", "space_group": "Ibam", "property": "refractive index and optical absorption", "method": {"name": "r²SCAN with spin–orbit coupling, by independent particles, with the shift that would give HSE06's gap without the coupling, and without excitons, local fields or phonons", "program": "dft", "known_error": "In our tests it missed 15 measured gaps of compounds of Tl, Pb or Bi by 0.4 eV on average, mostly too low, and eight refractive indices were 4% too high."}, "notes": ["Each transition is smeared by 0.1 eV, which limits how well an onset is placed.", "The remaining notes are on the crystal's structure and ground state.", "The ground state's two gaps alone don't show whether spin–orbit coupling has inverted the bands.", "Without spin–orbit coupling, the gap in r²SCAN+rVV10 of a compound of Pb, Bi or Po can be far wider than the real one, as it is in PbTe and Bi₂Te₃.", "With spin–orbit coupling a gap in r²SCAN+rVV10 is usually too narrow, unless the bands are inverted, so it needn't be nearer the real one than the gap without."], "caution": "Some of these results are doubtful; see the notes after them.", "values": {"refractive_index_at_long_wavelengths": 3.21, "electronic_permittivity": 10.3, "refractive_index_at_589_nm": 2.95, "refractive_index_at_589_nm_by_polarisation": {"along a": 2.87, "along b": 2.88, "along c": 3.11}, "birefringence_at_long_wavelengths": 0.378, "birefringence_at_589_nm": 0.241, "abbe_number": null, "onset_of_direct_absorption_at_1_per_μm_eV": 0.49, "onset_above_band_gap_eV": 0.08, "onset_of_direct_absorption_at_10_per_μm_eV": 1.33, "direct_absorption_at_589_nm_per_μm": 24, "efficiency_of_an_ideal_solar_cell_0.5_μm_thick_by_direct_absorption_percent": 9.3}, "structure": {"cell": {"a": 8.485, "b": 16.808, "c": 7.76}, "sites": [["Cs", "8j", 0.2374, 0.3309, 0], ["Rb", "4a", 0, 0, 0.25], ["In", "4b", 0.5, 0, 0.25], ["Bi", "8j", 0.1895, 0.5978, 0]], "relaxed_in": "r²SCAN+rVV10", "starting_structure": "a calculated one from the Alexandria database"}, "ground_state": {"method": "r²SCAN+rVV10", "program": "dft", "energy_above_hull_meV_per_atom": 0, "magnetic_order": "none"}, "notes_on_the_results": {"notes": ["Every transition is moved up by 0.18 eV, which without the coupling would make the least direct gap 0.81 eV, as in HSE06. The coupling narrows r²SCAN's least direct gap by 0.32 eV, to 0.31 eV, which the shift makes 0.49 eV. It narrows r²SCAN's band gap by 0.35 eV, and the same change turns the 0.75 eV in HSE06 into 0.40 eV.", "Some polarisation reaches 1 per μm at 0.49 eV, and at 0.68 eV all of them do, a spread of 0.19 eV. By axis, it is first reached at 0.49 eV along a, 0.68 eV along b and 0.49 eV along c.", "Up to 7 eV, the mean ε₂, smoothed by 0.1 eV, has a peak of 12 at 2.9 eV.", "Light of 589 nm lies above the direct gap, so the index there is the real part of a complex one, which we haven't tested and which can change fast with the wavelength. The mean index rises by 0.2735 from 656 to 486 nm, for an Abbe number of 7.1, which doesn't count, since the crystal absorbs at or near those wavelengths.", "Sunlight (AM1.5G) offers 66.9 mA/cm² above the band gap of 0.40 eV, of which a film 500 nm thick on a mirror, with no reflection at its front, absorbs 64.4 by direct transitions. With only the radiative loss of a perfect absorber with that gap, a film's efficiency would be 9.3%.", "Without the coupling, by the same functional and shift, absorption would reach 1 per μm at 0.99 eV, which is 0.24 eV above its band gap of 0.75 eV; the spread between polarisations would be 0.16 eV; at 589 nm the absorption would be 18 per μm and the index 3.17; a film's efficiency would be 21.2%.", "HSE06's own gap with the coupling is 0.26 eV, where this spectrum takes 0.40."]}, "run_times": {"this_property": ["r²SCAN single point, 2 runs (12 atoms): 13 s (16 k-points) and 29 s (75 k-points) on 4 vCPUs (Intel Xeon).", "r²SCAN single point with band energies (12 atoms, 48 k-points, bands at 63 k-points): 15 s on 16 vCPUs (AMD EPYC).", "r²SCAN single point with band energies (12 atoms, 48 k-points, bands at 11 k-points): 28 s on 4 vCPUs (Intel Xeon).", "HSE06 single point with band energies (12 atoms, 32 k-points, bands at 6 k-points): 44 s on 32 vCPUs (Intel Xeon).", "r²SCAN+SOC single point with band energies (12 atoms, 32 k-points, with a search for the band edges over many further k-points): 25 s on 16 vCPUs (AMD EPYC).", "r²SCAN+SOC ground state and band symmetries (12 atoms, 4×4×4 k-mesh): 3.9 min on 16 vCPUs (Intel Xeon).", "r²SCAN+SOC single point with independent-particle optics (12 atoms, 5×5×5 k-mesh, 10×10×10 k-mesh for the optics, 322 bands): 10 min on 16 vCPUs (AMD EPYC).", "r²SCAN single point with independent-particle optics (12 atoms, 5×5×5 k-mesh, 10×10×10 k-mesh for the optics, 161 bands): 2.7 min on 16 vCPUs (Intel Xeon).", "r²SCAN single point with independent-particle optics (12 atoms, 72 k-points, 36-point k-mesh for the optics, 161 bands, k·p interpolation between the k-points): 2.6 min on 4 vCPUs (Intel Xeon).", "Together these used 5.3 vCPU-hours."]}}